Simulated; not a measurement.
{"fragment": "CH3N(CH2)CH3", "formula": "C3H8N", "face": "Al₃Sc(111)", "about": "Part of a network of reactions for the thermal atomic layer deposition of Al3Sc on itself. The slab was cut from the crystal at rev-vdW-DF2's lattice (a = 4.094 Å), and is 7.3 Å thick, with its lowest 50% of atoms held and Al and Sc outermost. In rev-vdW-DF2 it had the lowest surface energy of 9 endings of 5 low-index faces that aren't polar, each in its smallest cell, at chemical potentials midway between those of the film's equilibria with its two neighbouring solids. In rev-vdW-DF2's tests of this slab with Cl, CO and an adatom, a finer k-mesh than the energies' moved an energy of adsorption by up to 0.03 eV (2.3%), a wider cell (where the site was the same) by 0.04 eV (2.8%), and more held layers by 0.11 eV (7.6%), where the percentages are of those energies' mean size.", "method": "Plane-wave PAW DFT. rev-vdW-DF2 made the structures and vibrations, from starts that learned potentials proposed, and r²SCAN+rVV10, optB88-vdW and RPBE are single points on those structures. optB88-vdW is close kin to rev-vdW-DF2, so their agreement shows little, and RPBE has no dispersion, so it binds large fragments too weakly. A star marks what is adsorbed. Each fragment is alone in its cell on a clean face, where a film that grows is crowded and rough. Energies are electronic, with no zero-point energy unless they say so. The slab is Al48Sc16, with its lowest 32 atoms held, in a cell of 1.16 nm² by 25 Å, with a dipole correction. Its k-mesh is 2×2 shifted for structures and 3×3 shifted for energies, which are extrapolated from a Gaussian smearing of 0.2 eV. Each energy had a search for lower electronic states. rev-vdW-DF2's also tested for a magnet, and the other methods have spin only where it found one. Free molecules and solids were relaxed in rev-vdW-DF2 too, in cells and meshes of their own, and each method has one cutoff for them and the slab. Atoms count as bonded within 1.22 times the sum of their covalent radii plus 0.1 Å, and hollows of different stacking aren't told apart. Wavenumbers are with the slab held still, so by the reduced mass the stretch of a bond to one of its atoms is too low, by up to about half where that atom is much the lighter.", "search": "The learned potential PET-MAD relaxed 112 starts, which were made by docking it at random sites. It then tried 64 changes to the lowest. Another learned potential relaxed 144 more starts. DFT relaxed 2 of the proposed structures.", "known_errors": ["Against 9 binding energies of H, O and small molecules on Ru, Rh and Ir, derived from measurements, the mean absolute error was 0.33 eV (29% of the mean size) in rev-vdW-DF2, 0.49 (43%) in r²SCAN+rVV10, 0.33 (29%) in optB88-vdW and 0.29 (25%) in RPBE. In rev-vdW-DF2, all of them were too strong. RPBE's error is mostly that of NH₃ and two alkanes, which it binds too weakly or not at all. In rev-vdW-DF2, 7 differences between them of over 0.2 eV (0.61 on average) were 25% off, and 100% had the right sign. So rev-vdW-DF2 missed our pass mark (0.2 eV and 25%, with differences under 50% off and 85% right in sign). Trends between faces are barely tested. No measured case had a halogen, a precursor or a large ligand, or was on Mo or a compound.", "A random 75 early fragments were searched again, about three times as hard and from another seed. In rev-vdW-DF2 that found a state over 0.1 eV lower (3% of a mean formation energy) in 6 of them, by at most 0.8 eV. The larger ones among them had had about 50 to 65 starts on PET-MAD, where later ones have 112."], "formation_energy_eV": {"reaction": "3 CH4(g) + NH3(g) → CH3N(CH2)CH3* + 3.5 H2(g)", "rev-vdW-DF2": 2.02, "r²SCAN+rVV10": 2.33, "optB88-vdW": 1.96, "RPBE": 3.47, "range": "1.51 eV, 62% of their mean size (0.37 eV without RPBE)", "signs": "agree"}, "in_rev-vdW-DF2": {"bonded": "C to 1 Al and 1 Sc; N to 1 Sc", "bonds_to_the_slab_Å": {"C1–Al(s)": [2.18], "C1–Sc(s)": [2.61], "N4–Sc(s)": [2.27]}, "own_bonds_Å": {"C1–N4": 1.49, "N4–C5": 1.48, "N4–C9": 1.48}, "bader_charge_e": -0.68, "bader_charges_e": {"C1": -0.36, "N4": -1.02, "C5": 0.3, "C9": 0.3}, "work_function_eV": {"clean": 4.43, "with_it": 3.73}, "d_band_centre_of_the_bonded_atoms_when_clean_eV": 1.95, "largest_move_of_a_slab_atom_Å": 0.26, "wavenumbers_cm-1": "63 94 103 163 192 271 274 342 419 435 523 593 783 961 999 1073 1076 1091 1157 1221 1248 1382 1391 1418 1423 1426 1440 1444 2885 2889 2911 2976 2984 2987 3021 3023", "poses_and_their_eV_above_it_on_the_structures_mesh": [["C to 1 Al and 1 Sc; N to 1 Sc", 0.0], ["C to 1 Al and 1 Sc; H to 1 Sc; N to 1 Al", 0.29]], "structure_Å": "C1 0.00 0.00 1.95; H2 -0.46 0.88 2.43; H3 1.03 -0.10 2.32; N4 -0.78 -1.22 2.30; C5 -2.00 -0.89 3.06; H6 -2.60 -0.14 2.52; H7 -2.61 -1.80 3.17; H8 -1.74 -0.50 4.06; C9 0.02 -2.19 3.07; H10 -0.56 -3.12 3.18; H11 0.26 -1.78 4.07; H12 0.95 -2.42 2.54; Sc(s) -1.00 -1.49 0.05; Al(s) 0.39 0.98 0.04"}, "run_times": ["a search for a fragment's poses with the learned potential PET-MAD (76 atoms): 476 s on 16 vCPUs (AMD EPYC).", "relaxations with a learned potential, and not DFT (76 atoms): 20 s on one shared H100.", "rev-vdW-DF2 relaxation of a slab, 3 runs (64 to 76 atoms): 17 to 163 s each on 16 vCPUs (AMD EPYC).", "rev-vdW-DF2 single point on a slab, with a search for lower electronic states, 3 runs (64 to 76 atoms): 14 to 175 s each on 16 vCPUs (AMD EPYC).", "r²SCAN+rVV10 single point on a slab, with a search for lower electronic states, 2 runs (64 to 76 atoms): 59 to 114 s each on 16 vCPUs (AMD EPYC).", "optB88-vdW single point on a slab, with a search for lower electronic states, 2 runs (64 to 76 atoms): 23 to 34 s each on 16 vCPUs (AMD EPYC).", "RPBE single point on a slab, with a search for lower electronic states, 2 runs (64 to 76 atoms): 12 to 32 s each on 16 vCPUs (AMD EPYC).", "rev-vdW-DF2 force constants of an adsorbate by finite differences in the DFT code, 2 runs (76 atoms): 502 to 536 s each on 16 vCPUs (AMD EPYC)."]}